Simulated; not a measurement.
{"formula": "BAs", "space_group": "F-43m", "property": "a dopant's or impurity's charge states, levels and formation energy", "of": {"defect": "interstitial Mn"}, "series": ["Guests between the atoms in BAs (F-43m)", "Mn between the atoms in different crystals"], "results": {"r²SCAN": {"method": {"name": "r²SCAN supercell at one k-point, searched from several starting structures in PBEsol, corrected for its size, and set against HSE06's band edges, with the energies of the states that are stable or nearly so from a larger supercell of 128 atoms at four k-points", "program": "VASP 6.6.1 for the supercells and the alignment of the band edges, and our DFT code for the host's permittivities, gap in HSE06 and competing phases, with our own scripts for the search, the relaxations and the size correction", "known_error": "As it's run here, against 10 measured levels of interstitials (all in Si or Ge), this method was 0.08 eV off on average, or 7% of the gap (18% at worst), where guessing mid-gap is 27% off. Any that it didn't find in the gap (2) count as at its edge. That passed our mark. The tests of the method as it's run here weren't blind: the calculation, and our rules for which values count, were refined after results on those cases had been seen, though nothing was fitted to them. Formation energies were checked only for 8 interstitial 3d metals in Si, and were 0.43 eV (16%) from measured ones on average, and mostly too low.", "formation_energies": "They are VASP's, all lowered by 0.07 eV, which is our DFT code's difference from it on single points at a charge of 0, each with its own elements. That is because VASP's PAW files here are lighter."}, "values": {"host_band_gap_in_HSE06_eV": 1.83, "stable_charges": [2, 1, 0, -1], "transition_levels": [{"charges": "+2/+1", "above_valence_band_eV": 0.19, "below_conduction_band_eV": 1.64}, {"charges": "+1/0", "above_valence_band_eV": 0.83, "below_conduction_band_eV": 1.0}, {"charges": "0/-1", "above_valence_band_eV": 1.51, "below_conduction_band_eV": 0.32}], "formation_energy_with_fermi_level_at_valence_band_top_eV": {"+2": 3.58, "+1": 3.77, "0": 4.6, "-1": 6.11}, "formation_energy_with_fermi_level_in_mid_gap_eV": 4.6, "growth_for_these_energies": {"favours_the_defect": "most", "chemical_potentials_from_elements_at_0_K_eV": {"Mn": -1.03}, "in_equilibrium_with": ["the phases into which the crystal would decompose, in its place", "elemental As", "solid MnAs from the Materials Project"]}, "unpaired_electrons": {"+2": 5, "+1": 4, "0": 3, "-1": 2}, "capture_of_a_carrier": {"check_of_the_relaxation_energy": {"method": "r²SCAN in VASP, on its own structures, corrected for each cell's size", "in_the_first_supercell_at_one_k_point_eV": 0.07, "in_128_atoms_with_four_k_points_eV": 0.1}, "charge_before": 1, "captures": "electron", "zero_phonon_line_eV": 1.0, "relaxation_energy_eV": 0.07, "mean_phonon_energy_meV": null, "huang_rhys_factor": null, "classical_barrier_to_nonradiative_capture_eV": null, "emission_peak_if_radiative_eV": 0.93, "emission_width_at_300_K_eV": 0.14}}, "bader_charges": {"method": "Bader's partition of r²SCAN's density in our DFT code, on VASP's structures and spins, in units of e. They are usually much smaller than formal charges.", "by_the_cell's_charge": {"+2": {"guest": 0.93, "nearest_neighbours": [{"element": "B", "count": 4, "mean_charge": -0.04, "in_the_perfect_crystal": 0.21}, {"element": "As", "count": 6, "mean_charge": -0.23, "in_the_perfect_crystal": -0.21}]}, "+1": {"guest": 0.73, "nearest_neighbours": [{"element": "B", "count": 4, "mean_charge": 0.0, "in_the_perfect_crystal": 0.21}, {"element": "As", "count": 6, "mean_charge": -0.24, "in_the_perfect_crystal": -0.21}]}, "0": {"guest": 0.56, "nearest_neighbours": [{"element": "B", "count": 4, "mean_charge": 0.03, "in_the_perfect_crystal": 0.21}, {"element": "As", "count": 6, "mean_charge": -0.25, "in_the_perfect_crystal": -0.21}]}, "−1": {"guest": 0.42, "nearest_neighbours": [{"element": "B", "count": 4, "mean_charge": 0.05, "in_the_perfect_crystal": 0.21}, {"element": "As", "count": 6, "mean_charge": -0.27, "in_the_perfect_crystal": -0.21}]}}}, "second_code": {"method": "Our DFT code repeated the stable states in r²SCAN as single points on VASP's structures and spins, with its own PAW files and its own energies of the elements. It then searched each for a lower electronic state, with the spin free and the atoms held. The structures, the band edges, any change in a larger supercell and any hydrogen-like estimate are taken from the first calculation, so those aren't checked.", "levels_above_valence_band": {"(+2/+1)": {"VASP_eV": 0.19, "dft_eV": 0.17, "difference_as_percent_of_the_gap": -0.7}, "(+1/0)": {"VASP_eV": 0.83, "dft_eV": 0.82, "difference_as_percent_of_the_gap": -0.3}, "(0/−1)": {"VASP_eV": 1.51, "dft_eV": 1.52, "difference_as_percent_of_the_gap": 0.8}}, "formation_energy_from_the_elements_in_mid_gap": {"VASP_eV": 3.64, "dft_eV": 3.57, "difference_as_percent": -2.0}, "search_by_charge": {"+2": "It found no state more than 0.05 eV lower.", "+1": "It found no state more than 0.05 eV lower.", "0": "It found no state more than 0.05 eV lower.", "−1": "It found no state more than 0.05 eV lower."}}}, "HSE06": {"method": {"name": "HSE06 supercell at one k-point, with the atoms relaxed from where r²SCAN left them after a search in PBEsol, and corrected for its size, with r²SCAN's changes of energy in a larger supercell of 128 atoms at four k-points", "program": "Our DFT code, after the semilocal runs in VASP 6.6.1, with our own scripts for the search, the relaxations and the size correction", "known_error": "As it's run here, against 9 measured levels of interstitials (all in Si or Ge), this method was 0.13 eV off on average, or 12% of the gap (28% at worst), where guessing mid-gap is 26% off. Any that it didn't find in the gap (2) count as at its edge. That missed our pass mark, since it lacked over a fifth of the levels. It gave no value for 1 more. The tests of the method as it's run here weren't blind: the calculation, and our rules for which values count, were refined after results on those cases had been seen, though nothing was fitted to them."}, "values": {"host_band_gap_eV": 1.83, "stable_charges": [2, 1, 0, -1], "transition_levels": [{"charges": "+2/+1", "above_valence_band_eV": 0.28, "below_conduction_band_eV": 1.55}, {"charges": "+1/0", "above_valence_band_eV": 1.03, "below_conduction_band_eV": 0.8}, {"charges": "0/-1", "above_valence_band_eV": 1.79, "below_conduction_band_eV": 0.04}], "capture_of_a_carrier": {"check_of_the_relaxation_energy": {"method": "r²SCAN in VASP, on its own structures, corrected for each cell's size", "in_the_first_supercell_at_one_k_point_eV": 0.1, "in_128_atoms_with_four_k_points_eV": 0.1}, "charge_before": 0, "captures": "hole", "zero_phonon_line_eV": 1.03, "relaxation_energy_eV": 0.08, "mean_phonon_energy_meV": null, "huang_rhys_factor": null, "classical_barrier_to_nonradiative_capture_eV": null, "emission_peak_if_radiative_eV": 0.95, "emission_width_at_300_K_eV": 0.15}}}, "DD-RSH-CAM": {"method": {"name": "DD-RSH-CAM supercell at one k-point, with the atoms relaxed from where r²SCAN left them after a search in PBEsol, and corrected for its size, with r²SCAN's changes of energy in a larger supercell of 128 atoms at four k-points", "program": "Our DFT code, after the semilocal runs in VASP 6.6.1, with our own scripts for the search, the relaxations and the size correction", "known_error": "As it's run here, against 9 measured levels of interstitials (all in Si or Ge), this method was 0.23 eV off on average, or 20% of the gap (54% at worst), and mostly too high, where guessing mid-gap is 26% off. Any that it didn't find in the gap (2) count as at its edge. That missed our pass mark, since it lacked over a fifth of the levels. It gave no value for 1 more. The tests of the method as it's run here weren't blind: the calculation, and our rules for which values count, were refined after results on those cases had been seen, though nothing was fitted to them."}, "values": {"host_band_gap_eV": 1.79, "stable_charges": [2, 1, 0], "transition_levels": [{"charges": "+2/+1", "above_valence_band_eV": 0.76, "below_conduction_band_eV": 1.03}, {"charges": "+1/0", "above_valence_band_eV": 1.3, "below_conduction_band_eV": 0.49}]}}}, "formation_energy_from_the_elements_in_mid_gap": {"about": "The guest comes from its element at 0 K, and any atom that it replaces returns to its own, so no compound limits their chemical potentials. The Fermi level is in the middle of HSE06's gap, and each method has its own lowest charge there. The elements have r²SCAN's structures and magnetic orders in each method, but for weak moments and moves worth under 0.05 eV, and any change that r²SCAN found in a larger supercell is added in each. Unless it's noted otherwise, the r²SCAN and rev-vdW-DF2 values are VASP's, shifted by our DFT code's difference from it on single points in r²SCAN. The HSE06 value comes from the same code and supercells as its levels, with no dispersion forces. The rev-vdW-DF2 value comes from single points in VASP on r²SCAN's structures and spins, at each charge within 0.5 eV of the lowest in r²SCAN. HSE06's and rev-vdW-DF2's formation energies haven't been checked against measurements. The charge in mid-gap is 0 in r²SCAN, +1 in HSE06, 0 in rev-vdW-DF2. HSE06's value rests on elemental Mn, and a hybrid is poorly suited to a magnetic metal.", "r²SCAN": {"program": "VASP, shifted towards our DFT code", "charge": 0, "energy_eV": 3.57}, "HSE06": {"program": "our DFT code", "charge": 1, "energy_eV": 3.54, "by_charge_with_fermi_level_at_valence_band_top_eV": {"+2": 2.34, "+1": 2.62, "0": 3.66, "−1": 5.45}}, "rev-vdW-DF2": {"program": "VASP, shifted towards our DFT code", "charge": 0, "energy_eV": 3.47}, "agreement": {"on_the_sign": "they agree", "spread_eV": 0.1, "spread_as_percent_of_the_mean_size": 3}}, "explaining_quantities": {"about": "These are for the first supercell, and the charges that came out stable, except those whose energy is only an estimate. Each functional relaxes from the last one's structure, and stops once it's predicted to gain under 8 meV more (16 in r²SCAN, after its first step), so distances may be a few hundredths of an Å off its own minimum, or still the last one's. One k-point can split bonds that should be equal, by as much as 6% for a soft centre in a narrow gap, and so a splitting of that size doesn't show a real distortion. A guest's move off its site may be false too. Orbitals are Kohn–Sham ones at the supercell's one k-point, which misses the band edges, and count from that functional's own valence-band top with no correction for the cell's charge, so they aren't transition levels. The nearest atoms needn't all be bonded.", "host_band_edges_on_r²SCAN's_structure_with_the_mean_potentials_aligned": {"r²SCAN": {"valence_band_top_eV": 0.0, "conduction_band_bottom_eV": 1.37}, "HSE06": {"valence_band_top_eV": -0.3, "conduction_band_bottom_eV": 1.52}}, "host_static_permittivity_in_r²SCAN_principal_values": [9.4, 9.4, 9.4], "r²SCAN": {"moments_and_shares": "within VASP's atomic spheres", "by_charge": {"+2": {"nearest_atoms_Å": {"B": [2.12, 2.12, 2.15, 2.15], "As": [2.49, 2.5, 2.5, 2.51, 2.51, 2.52]}, "largest_move_of_a_host_atom_Å": 0.12, "the_cell's_moment_μB": 5, "moment_on_the_guest_μB": 3.61, "highest_filled_orbital": {"eV": -0.3, "percent_on_the_guest": 8}, "lowest_empty_orbital": {"eV": 0.4, "percent_on_the_guest": 63}}, "+1": {"nearest_atoms_Å": {"B": [2.1, 2.1, 2.14, 2.14], "As": [2.46, 2.49, 2.49, 2.49, 2.49, 2.53]}, "largest_move_of_a_host_atom_Å": 0.13, "the_cell's_moment_μB": 4, "moment_on_the_guest_μB": 3.07, "highest_filled_orbital": {"eV": 0.26, "percent_on_the_guest": 62}, "lowest_empty_orbital": {"eV": 0.81, "percent_on_the_guest": 55}}, "0": {"no_atom_moved_in_this_functional": true, "nearest_atoms_Å": {"B": [2.06, 2.06, 2.16, 2.16], "As": [2.44, 2.47, 2.47, 2.47, 2.48, 2.49]}, "largest_move_of_a_host_atom_Å": 0.11, "the_cell's_moment_μB": 3, "moment_on_the_guest_μB": 2.52, "highest_filled_orbital": {"eV": 0.63, "percent_on_the_guest": 56}, "lowest_empty_orbital": {"eV": 1.27, "percent_on_the_guest": 51}}, "-1": {"no_atom_moved_in_this_functional": true, "nearest_atoms_Å": {"B": [2.07, 2.07, 2.13, 2.14], "As": [2.44, 2.45, 2.46, 2.46, 2.47, 2.48]}, "largest_move_of_a_host_atom_Å": 0.08, "the_cell's_moment_μB": 2, "moment_on_the_guest_μB": 1.9, "highest_filled_orbital": {"eV": 0.96, "percent_on_the_guest": 55}, "lowest_empty_orbital": {"eV": 2.01, "percent_on_the_guest": 10}}}}, "HSE06": {"moments_and_shares": "Hirshfeld's and Voronoi's, in our DFT code", "by_charge": {"+2": {"nearest_atoms_Å": {"B": [2.14, 2.14, 2.16, 2.16], "As": [2.5, 2.51, 2.51, 2.51, 2.51, 2.52]}, "largest_move_of_a_host_atom_Å": 0.13, "the_cell's_moment_μB": 5, "moment_on_the_guest_μB": 3.73, "highest_filled_orbital": {"eV": -0.42, "percent_on_the_guest": 3}, "lowest_empty_orbital": {"eV": 1.23, "percent_on_the_guest": 38}}, "+1": {"nearest_atoms_Å": {"B": [2.1, 2.11, 2.16, 2.16], "As": [2.47, 2.49, 2.49, 2.49, 2.49, 2.52]}, "largest_move_of_a_host_atom_Å": 0.13, "the_cell's_moment_μB": 4, "moment_on_the_guest_μB": 3.15, "highest_filled_orbital": {"eV": 0.21, "percent_on_the_guest": 44}, "lowest_empty_orbital": {"eV": 1.6, "percent_on_the_guest": 27}}, "0": {"nearest_atoms_Å": {"B": [2.06, 2.06, 2.17, 2.17], "As": [2.45, 2.48, 2.48, 2.49, 2.49, 2.5]}, "largest_move_of_a_host_atom_Å": 0.12, "the_cell's_moment_μB": 3, "moment_on_the_guest_μB": 2.65, "highest_filled_orbital": {"eV": 0.79, "percent_on_the_guest": 35}, "lowest_empty_orbital": {"eV": 2.08, "percent_on_the_guest": 21}}, "-1": {"nearest_atoms_Å": {"B": [2.07, 2.07, 2.13, 2.13], "As": [2.45, 2.47, 2.47, 2.47, 2.47, 2.49]}, "largest_move_of_a_host_atom_Å": 0.08, "the_cell's_moment_μB": 2, "moment_on_the_guest_μB": 2.18, "highest_filled_orbital": {"eV": 1.21, "percent_on_the_guest": 34}, "lowest_empty_orbital": {"eV": 2.49, "percent_on_the_guest": 2}}}}, "DD-RSH-CAM": {"moments_and_shares": "Hirshfeld's and Voronoi's, in our DFT code", "by_charge": {"+2": {"nearest_atoms_Å": {"B": [2.15, 2.15, 2.17, 2.17], "As": [2.51, 2.51, 2.51, 2.52, 2.52, 2.52]}, "largest_move_of_a_host_atom_Å": 0.13, "the_cell's_moment_μB": 5, "moment_on_the_guest_μB": 4.0, "highest_filled_orbital": {"eV": -0.45, "percent_on_the_guest": 2}, "lowest_empty_orbital": {"eV": 1.61, "percent_on_the_guest": 23}}, "+1": {"nearest_atoms_Å": {"B": [2.11, 2.11, 2.17, 2.17], "As": [2.49, 2.5, 2.5, 2.5, 2.5, 2.52]}, "largest_move_of_a_host_atom_Å": 0.15, "the_cell's_moment_μB": 4, "moment_on_the_guest_μB": 3.56, "highest_filled_orbital": {"eV": 0.75, "percent_on_the_guest": 34}, "lowest_empty_orbital": {"eV": 1.81, "percent_on_the_guest": 16}}, "0": {"nearest_atoms_Å": {"B": [2.07, 2.07, 2.18, 2.18], "As": [2.47, 2.5, 2.5, 2.5, 2.5, 2.51]}, "largest_move_of_a_host_atom_Å": 0.14, "the_cell's_moment_μB": 3, "moment_on_the_guest_μB": 3.34, "highest_filled_orbital": {"eV": 1.16, "percent_on_the_guest": 21}, "lowest_empty_orbital": {"eV": 2.19, "percent_on_the_guest": 13}}}}}, "structure": {"host": {"relaxed_in": "r²SCAN", "relaxed_by": "our DFT code", "cell": {"a": 4.784}, "sites": [["B", "4a", 0, 0, 0], ["As", "4c", 0.25, 0.25, 0.25]], "starting_structure": "a measured one from the Crystallography Open Database"}, "defect_in_r²SCAN": {"supercell_vectors_Å": [[-7.177, 0.0, 7.177], [0.0, 7.177, 7.177], [-7.177, 7.177, 0.0]], "the_16_nearest_atoms_from_the_guest_by_charge_Å": {"+2": [["B", -1.23, -1.23, 1.21], ["B", 1.23, 1.23, 1.21], ["B", -1.24, 1.24, -1.26], ["B", 1.24, -1.23, -1.26], ["As", 0.0, 0.0, 2.49], ["As", -2.5, 0.01, -0.02], ["As", 2.5, -0.01, -0.02], ["As", 0.01, -2.51, -0.02], ["As", -0.01, 2.51, -0.02], ["As", 0.0, 0.0, -2.52], ["B", 1.22, -1.21, 3.6], ["B", -1.21, 1.22, 3.6], ["B", -3.61, 1.22, 1.21], ["B", 1.22, -3.61, 1.21], ["B", 3.61, -1.22, 1.2], ["B", -3.61, -1.21, -1.23]], "+1": [["B", -1.2, 1.19, -1.25], ["B", 1.2, -1.19, -1.25], ["B", -1.25, -1.24, 1.22], ["B", 1.25, 1.24, 1.22], ["As", 0.0, 0.0, 2.46], ["As", 0.01, 2.49, 0.0], ["As", 0.0, -2.49, 0.0], ["As", -2.49, -0.01, 0.0], ["As", 2.49, 0.0, 0.0], ["As", 0.0, 0.0, -2.53], ["B", 1.21, -1.21, 3.6], ["B", -1.21, 1.21, 3.6], ["B", 1.21, 3.6, -1.22], ["B", -1.21, 3.6, 1.21], ["B", -3.6, 1.21, 1.21], ["B", -3.6, -1.21, -1.22]], "0": [["B", -1.19, 1.18, -1.2], ["B", 1.19, -1.18, -1.2], ["B", -1.26, -1.26, 1.23], ["B", 1.26, 1.25, 1.23], ["As", 0.0, 0.0, 2.44], ["As", -2.47, -0.03, 0.01], ["As", 0.03, 2.47, 0.01], ["As", -0.03, -2.47, 0.01], ["As", 2.47, 0.03, 0.01], ["As", 0.0, 0.0, -2.49], ["B", 1.2, -1.2, 3.6], ["B", -1.2, 1.2, 3.6], ["B", -3.6, 1.2, 1.21], ["B", -1.2, 3.6, 1.21], ["B", 1.2, -3.6, 1.21], ["B", 1.21, 1.21, -3.6]], "-1": [["B", 1.19, -1.22, -1.18], ["B", -1.21, 1.2, -1.18], ["B", 1.21, 1.22, 1.26], ["B", -1.22, -1.23, 1.26], ["As", 0.0, 0.0, -2.44], ["As", 2.45, 0.0, 0.01], ["As", -2.46, -0.01, 0.01], ["As", 0.0, 2.46, 0.01], ["As", -0.01, -2.47, 0.01], ["As", -0.01, -0.01, 2.48], ["B", 1.2, 1.2, -3.57], ["B", -1.21, -1.21, -3.57], ["B", 3.59, 1.2, -1.17], ["B", 1.21, 3.59, -1.17], ["B", -3.6, -1.21, -1.17], ["B", -1.22, -3.6, -1.17]]}}}, "notes": {"on all the methods": ["Charges from +3 to −1 were calculated, in a supercell of 54 atoms whose images lie 10.1 Å apart. There, at one mean-value k-point, away from Γ, VASP relaxed 103 defect structures with PBEsol, and then, with r²SCAN, the best at each charge that the defect held. A relaxation stops, often at its first step in the second functional, once it is predicted to gain under 4 meV more in the first or 8 meV in the second (16 after its first step), and that gain is counted. One that runs out of steps may have up to 50 meV left. The size correction (after Kumagai and Oba) uses a static permittivity of 9.4. Of the structures in PBEsol, 72 began from random places, at charges of +2, +1, 0 and −1. An earlier best structure at each such charge was also relaxed further in PBEsol, towards a tolerance of 0.2 meV. Where PBEsol left other forms near the best there, the lowest few were relaxed in r²SCAN too. That stage found no clearly lower state that is counted.", "Only its likeliest places and some random ones were calculated, so a lower one may have been missed.", "A guest that takes a host atom's site, and leaves that atom between the others, can count as this defect too, but the search often misses such forms. The values aren't compared with those of the two as separate defects, which may cost less.", "Only the nearest neighbours are listed, so longer bonds may be left out.", "Every value leaves out spin–orbit coupling, which in r²SCAN narrows the host's gap by 0.07 eV (5%).", "The host was relaxed with its symmetry kept. On a coarser k-mesh that both codes took, VASP's gap with the supercell's PAW files differs from our DFT code's in HSE06 by +0.004 eV (+0.2%), and in DD-RSH-CAM by +0.047 eV (+2.6%). The conduction-band bottom is set by our DFT code's gap, so depths below it from VASP's cells would change by as much against VASP's own.", "DD-RSH-CAM's share of exact exchange comes from the electronic permittivity in r²SCAN, and wasn't made self-consistent. Fitted to the screening in the random-phase approximation on r²SCAN's bands, its inverse range is 1.37 Å⁻¹.", "The search can still miss a lower structure. In 91 settled defects of a random sample, twelve further random starting structures at each charge that they held lowered the least energy at some Fermi level by over 0.1 eV in 11, in r²SCAN's first supercell. The median of those falls was 0.4 eV (17% of the gap), and the largest 1.9 eV. Counting unstable charges too, 27 of 424 states fell by over 0.1 eV. This record's search had one more round than was tested there, and how often that still misses a structure wasn't measured.", "To scale any error here, 0.1 eV is 5.5% of this crystal's gap in HSE06. The tests and other runs of ours that the methods' notes cite mostly used earlier builds of the programs."], "on r²SCAN": ["Aligned by the mean electrostatic potential, HSE06's valence-band top lies 0.30 eV below r²SCAN's, and its conduction-band bottom 0.15 eV above r²SCAN's, whose gap is 1.37 eV with the supercell's settings. Unless it is said below, a deep level stays put while those edges move, so its depth changes by that edge's shift.", "With r²SCAN, VASP also relaxed the states that are stable or nearly so in a larger supercell, of 128 atoms whose images lie 13.5 Å apart, and corrected them likewise. That changed their energies by −0.15 eV at +2, −0.03 eV at +1, −0.03 eV at 0 and −0.13 eV at −1. In that cell they and the perfect crystal were last relaxed with four k-points in place of one, which by itself changed their energies by up to 0.04 eV. The results include those changes, while the structures and the relaxation that follows a capture are the first cell's. Any other charge takes the change of the nearest one that was repeated. Counting from the valence-band top, the first cell alone gave (+2/+1) at 0.07 eV; (+1/0) at 0.83 eV; (0/−1) at 1.61 eV. A still larger cell might move (+2/+1) and (0/−1) by up to as much again, either way.", "At a charge of +2, with five unpaired electrons and 83% of the atoms' spin on one Mn, it has 4 B at 2.12 to 2.15 Å and 6 As at 2.49 to 2.52 Å. At a charge of +1, with four unpaired electrons and 86% of the atoms' spin on one Mn, it has 4 B at 2.10 to 2.14 Å and 6 As at 2.46 to 2.53 Å. At a charge of 0, with three unpaired electrons and 88% of the atoms' spin on one Mn, it has 4 B at 2.06 to 2.16 Å and 6 As at 2.44 to 2.49 Å. At a charge of −1, with two unpaired electrons and 84% of the atoms' spin on one Mn, it has 4 B at 2.07 to 2.14 Å and 6 As at 2.44 to 2.48 Å.", "These energies put the crystal 23 meV per atom above its competing phases of other formulas, which is within the functional's error, so it is taken as level with them, which narrows the chemical potentials' range or fixes them.", "At a charge of +1 the defect can capture an electron from the conduction-band bottom, which frees 1.00 eV. The atoms then move, by 0.9 amu^½ Å in mass-weighted distance, and give 0.07 eV to phonons, so the emission peaks at 0.93 eV. They relax too little within the cell for the phonons' energy to be told from noise, but by a classical estimate the band is 0.14 eV wide at half its height at 300 K. As it came, that energy is 53 meV, for a Huang–Rhys factor of 1.3, which is only for information. The two states' parabolas cross 3.0 eV up, which is the classical barrier to capture without light. Any error in HSE06's gap passes into these energies. This isn't the light of a transition within Mn's own d or f shells, which wasn't calculated. With so little relaxation the barrier can't be told from noise either. In our tests of an earlier version of this method in GaN, emission peaks were 0.15 to 0.9 eV too low, or 4 to 26% of its gap.", "Where Mn has a partly filled d or f shell, its levels are less sure, since r²SCAN misplaces such a shell. That near the valence-band top, and at so high a charge, (+2/+1) may not lie in the gap at all, given the error of the correction for the cell's size.", "The level (+2/+1) lies inside r²SCAN's own valence band, and would leave the gap if it moved with that edge to HSE06's.", "The chemical potentials rest on energies at 0 K in r²SCAN, by our DFT code, of the elements, the host and any competing phases, each relaxed within its symmetry and searched for lower magnetic states in small cells. Those phases were picked from lists of known and predicted crystals by earlier calculations and learned potentials' estimates, so one may have been missed. Unmeasured cells that seem to be only the host with a little of the guest weren't counted."], "on HSE06": ["Our DFT code then relaxed the perfect cell and six of the defect's structures in HSE06, on the same lattice. The perfect cell's atoms hardly moved. The valence-band top is the perfect cell's highest level, moved by HSE06's step from its k-point to the true top, and the gap of 1.8 eV is HSE06's by our DFT code.", "At each structure's end our DFT code searched for a lower electronic state, with the net spin free. The atoms were held in that search, so it can miss a state that is lower only once they have moved. For the states that count it found none more than 0.03 eV lower.", "With r²SCAN, VASP also relaxed the states that are stable or nearly so in a larger supercell, of 128 atoms whose images lie 13.5 Å apart, and corrected them likewise. That changed their energies by −0.15 eV at +2, −0.03 eV at +1, −0.03 eV at 0 and −0.13 eV at −1. In that cell they and the perfect crystal were last relaxed with four k-points in place of one, which by itself changed their energies by up to 0.04 eV. HSE06 wasn't run in that cell, and its energies at those charges are given the same changes. A still larger cell might move a level by up to as much again, either way. Any other charge takes the change of the nearest one that was repeated.", "Counting from the valence-band top, the study from r²SCAN's energies, in the same gap, has (+2/+1) at 0.19 eV; (+1/0) at 0.83 eV; (0/−1) at 1.51 eV.", "At a charge of +2, with five unpaired electrons and 75% of the atoms' spin on one Mn, it has 4 B at 2.14 to 2.16 Å and 6 As at 2.51 Å. At a charge of +1, with four unpaired electrons and 79% of the atoms' spin on one Mn, it has 4 B at 2.10 to 2.16 Å and 6 As at 2.47 to 2.52 Å. At a charge of 0, with three unpaired electrons and 86% of the atoms' spin on one Mn, it has 4 B at 2.06 to 2.17 Å and 6 As at 2.45 to 2.50 Å. At a charge of −1, with two unpaired electrons and 83% of the atoms' spin on one Mn, it has 4 B at 2.07 to 2.13 Å and 6 As at 2.45 to 2.49 Å.", "The defect's own relaxation in HSE06 gained 0.01 eV at +2, 0.01 eV at +1, 0.01 eV at 0 and 0.01 eV at −1.", "The atoms then move, by 0.8 amu^½ Å in mass-weighted distance, and give 0.08 eV to phonons, so the emission peaks at 0.95 eV. They relax too little within the cell for the phonons' energy to be told from noise, but by a classical estimate the band is 0.15 eV wide at half its height at 300 K. As it came, that energy is 59 meV, for a Huang–Rhys factor of 1.4, which is only for information. The two states' parabolas cross 2.8 eV up, which is the classical barrier to capture without light. Any error in HSE06's gap passes into these energies. This isn't the light of a transition within Mn's own d or f shells, which wasn't calculated. With so little relaxation the barrier can't be told from noise either. This hybrid's light, as it's calculated here, wasn't checked against measurement.", "Where Mn has a partly filled d or f shell, its levels are less sure, since its starting structures and spins come from semilocal functionals, and a hybrid too can misplace such a shell. That near the valence-band top, and at so high a charge, (+2/+1) may not lie in the gap at all, given the error of the correction for the cell's size.", "The level (0/−1) lies so near the conduction-band bottom that the charge −1 may not be stable."], "on DD-RSH-CAM": ["Our DFT code then relaxed the perfect cell and six of the defect's structures in DD-RSH-CAM, on the same lattice. The perfect cell's atoms hardly moved. The valence-band top is the perfect cell's highest level, moved by DD-RSH-CAM's step from its k-point to the true top, and the gap of 1.8 eV is DD-RSH-CAM's by our DFT code. DD-RSH-CAM's share of exact exchange falls from 100% at short range to 11% at long range, which is the inverse of the crystal's electronic permittivity, and is half way between at 0.3 Å.", "At each structure's end our DFT code searched for a lower electronic state, with the net spin free. The atoms were held in that search, so it can miss a state that is lower only once they have moved. For the states that count it found none more than 0.03 eV lower.", "With r²SCAN, VASP also relaxed the states that are stable or nearly so in a larger supercell, of 128 atoms whose images lie 13.5 Å apart, and corrected them likewise. That changed their energies by −0.15 eV at +2, −0.03 eV at +1, −0.03 eV at 0 and −0.13 eV at −1. In that cell they and the perfect crystal were last relaxed with four k-points in place of one, which by itself changed their energies by up to 0.04 eV. DD-RSH-CAM wasn't run in that cell, and its energies at those charges are given the same changes. A still larger cell might move a level by up to as much again, either way. Any other charge takes the change of the nearest one that was repeated.", "No negative state was found to be stable in the gap (though the crossing (0/−1) lies only 0.14 eV inside the conduction band).", "Counting from the valence-band top, the study from r²SCAN's energies, in HSE06's gap of 1.8 eV, has (+2/+1) at 0.19 eV; (+1/0) at 0.83 eV; (0/−1) at 1.51 eV. That puts (+2/+1) 1.64 eV, (+1/0) 1.00 eV and (0/−1) 0.32 eV below HSE06's conduction-band bottom.", "At a charge of +2, with five unpaired electrons and 80% of the atoms' spin on one Mn, it has 4 B at 2.16 Å and 6 As at 2.52 Å. At a charge of +1, with four unpaired electrons and 87% of the atoms' spin on one Mn, it has 4 B at 2.11 to 2.17 Å and 6 As at 2.49 to 2.52 Å. At a charge of 0, with three unpaired electrons and 87% of the atoms' spin on one Mn, it has 4 B at 2.07 to 2.18 Å and 6 As at 2.47 to 2.51 Å.", "The defect's own relaxation in DD-RSH-CAM gained 0.03 eV at +2, 0.03 eV at +1, 0.05 eV at 0 and 0.06 eV at −1.", "The atoms then move, by 0.9 amu^½ Å in mass-weighted distance, and give 0.09 eV to phonons, so the emission peaks at 0.94 eV. By the forces that set off that motion, the phonons' mean energy is 55 meV, and so the Huang–Rhys factor is 1.7. That makes the band 0.17 eV wide at half its height in the cold, and 0.19 eV at 300 K. The two states' parabolas cross 2.4 eV up, which is the classical barrier to capture without light. Any error in DD-RSH-CAM's gap passes into these energies. Stiff modes rule the phonons' mean energy, so the Huang–Rhys factor is a lower bound. This isn't the light of a transition within Mn's own d or f shells, which wasn't calculated. This hybrid's light, as it's calculated here, wasn't checked against measurement. This capture's relaxation rests on one k-point in the first supercell, and has no usable check on more. ", "Where Mn has a partly filled d or f shell, its levels are less sure, since its starting structures and spins come from semilocal functionals, and a hybrid too can misplace such a shell."]}, "run_times": ["HSE06 single point, with a search for lower states, in our DFT code, 2 runs (54 to 55 atoms): 106 to 231 s each on 8 vCPUs (AMD EPYC, Intel Xeon).", "HSE06 relaxation, with a search for lower states, in our DFT code, 7 runs (54 to 55 atoms): 50 to 1,674 s each on 8 vCPUs (AMD EPYC, Intel Xeon).", "HSE06 band edges of the host in our DFT code (2 atoms): 7 s on 16 vCPUs (AMD EPYC).", "DD-RSH-CAM single point, with a search for lower states, in our DFT code, 2 runs (54 to 55 atoms): 122 to 777 s each on 8 vCPUs (AMD EPYC, Intel Xeon).", "DD-RSH-CAM relaxation, with a search for lower states, in our DFT code, 7 runs (54 to 55 atoms): 62 to 1,218 s each on 8 vCPUs (AMD EPYC, Intel Xeon).", "DD-RSH-CAM band edges of the host in our DFT code (2 atoms): 8 s on 16 vCPUs (AMD EPYC).", "HSE06 single point of a reference in our DFT code (29 atoms): 716 s on 8 vCPUs (AMD EPYC).", "r²SCAN single point, with a search for lower states, in our DFT code, 5 runs (54 to 55 atoms): 50 to 178 s each on 8 vCPUs (AMD EPYC, Intel Xeon).", "r²SCAN single point of a reference in our DFT code (29 atoms): 75 s on 8 vCPUs (AMD EPYC)."]}